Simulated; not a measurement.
{"series": "Selective deposition: Ru(cymene)(chd) [(1,3-cyclohexadiene)(p-cymene)ruthenium], after each inhibitor, on two surfaces. The first is bare TiN(100), and the second is amorphous Si₃N₄ with 4.3 NH₂ and 4.3 NH per nm²", "what_changes": "the inhibitor", "about": "These values are gathered from the members' own records, and the series may have further members that aren't given here. A pair of members is compared in the methods that have both. The methods disagree on it if two put it in opposite orders, each by more than any stated margin, and it's otherwise too close to tell if one is within that margin. Signs are counted likewise. A percentage is null where the mean size is within the margin. Agreement between methods doesn't show that they're right.", "quantities": [{"quantity": "the inhibitor's binding energy on the first clean surface less that on the second, in eV, which is negative where the first binds it more strongly", "methods_and_checks": ["Plane-wave PAW DFT, on periodic slabs. Learned potentials quenched any glass and proposed the poses and paths, and r²SCAN+rVV10 refined the lowest, so it gives the structures, bond lengths and charges. The other functionals' energies are single points on those structures, with hybrids only where the slab has a gap. A lower pose or path may exist, and only a few sorts of first reaction were searched. This method's transition states missed our check against measurements: r²SCAN+rVV10 put 18 of 19, mostly of small molecules on silicon and metals, lower against the gas than experiments do, and was off by 0.38 eV on average (76% of their mean size, or 3.7 decades in a rate at 250 °C), and rev-vdW-DF2 by 0.30 eV (59%). A second check judged r²SCAN+rVV10's mean errors by pass marks that we fixed beforehand. Its measurements are mostly of small molecules, and its desorptions mostly of weakly bound ones, near 200 K. The 55 free-energy barriers to desorption from metals were 22% off, mostly too high, which passes, but is no better than guessing one value for all (rev-vdW-DF2 was 30% off, mostly too low, and misses). Without Au and Ag r²SCAN+rVV10's error is 32%, which would miss. The 31 on bare oxides and graphite were 18% off, which passes (rev-vdW-DF2 was 29% off, and misses). The 20 prefactors of desorption were 1.5 decades off, mostly too high, which only just passes, but is no better than guessing one value for all. The 16 free-energy barriers to a first reaction on metals were 26% off, mostly too low, which misses (rev-vdW-DF2 was 26% off, mostly too low, and misses). The 14 free-energy barriers to a layer's decomposition on metals were 51% off, mostly too high, which misses, and is no better than guessing one value for all (rev-vdW-DF2 was 50% off, and misses). The worst was four times too high, in a perfect layer that left its fragments no free site, and 3 more layers gave no value. The 10 chances that a precursor reacts at a collision were 4.2 decades off, too high in 8, which misses, and is no better than guessing one value for all (rev-vdW-DF2 was 4.0 decades off, too high in 8, and misses). About half of those references are our estimates from the dose that saturates a face, whereas the calculation is for its best site. The 12 chances that H₂ or CH₄ reacts at a collision with a metal were 1.6 decades off, too high in 12, which passes (rev-vdW-DF2 was 1.0 decades off, too high in 10, and passes). The 43 full layers' densities were 27% off, which misses. On metals the outcome was right for 42 of 43 molecules that react on heating, and 18 of 27 that leave whole, which misses. Another 5 of its slowest cases hadn't ended. No rate was checked for a precursor of Mo, Ru or Hf, on a native oxide, or for any precursor on a layer. These are calculated steps on ideal slabs, and no forecast of whether or where a film grows, even where the methods agree. A rule that we built on such steps called 22 of 50 published cases of selective deposition rightly (44%), where always saying “no selectivity” gets 25."], "members": [{"member": "AcOH [acetic acid]", "note": "Its binding on TiN(100) has these doubts. The program warned of the electronic state or energy of the bound molecule (density in vacuum).", "r²SCAN+rVV10": -0.19, "rev-vdW-DF2": -0.11, "optB88-vdW": -0.07}, {"member": "BuSH [butanethiol]", "r²SCAN+rVV10": -0.29, "rev-vdW-DF2": -0.22, "optB88-vdW": -0.2}, {"member": "Hacac [acetylacetone (enol)]", "r²SCAN+rVV10": -1.47, "rev-vdW-DF2": -1.04, "optB88-vdW": -1.1}, {"member": "SiMe₂(NMe₂)₂ [bis(dimethylamino)dimethylsilane]", "r²SCAN+rVV10": -0.68, "rev-vdW-DF2": -0.51, "optB88-vdW": -0.47}, {"member": "aniline", "r²SCAN+rVV10": -0.46, "rev-vdW-DF2": -0.34, "optB88-vdW": -0.34}], "agreement": {"margin": 0.05, "all methods": {"on_each_member's_sign": {"agree": 5, "disagree": 0}, "on_each_pair's_order": {"agree": 10, "disagree": 0}}, "rev-vdW-DF2 against r²SCAN+rVV10": {"on_each_member's_sign": {"agree": 5, "disagree": 0}, "on_each_pair's_order": {"agree": 10, "disagree": 0}, "mean_difference": 0.174, "mean_absolute_difference_as_percent_of_the_mean_size": 28.2, "mean_absolute_difference_in_changes_between_members_as_percent_of_their_mean_size": 27.5}, "optB88-vdW against r²SCAN+rVV10": {"on_each_member's_sign": {"agree": 5, "disagree": 0}, "on_each_pair's_order": {"agree": 10, "disagree": 0}, "mean_difference": 0.182, "mean_absolute_difference_as_percent_of_the_mean_size": 29.4, "mean_absolute_difference_in_changes_between_members_as_percent_of_their_mean_size": 22.0}}}]}